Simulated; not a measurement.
{"formula": "YRhGa6", "space_group": "P4/mmm", "property": "plasma frequency and Fermi velocity", "method": {"name": "r²SCAN", "program": "The DFT code and BoltzTraP2 26.3.1", "known_error": "In our tests on 28 metals, its plasma frequencies missed the measured ones by 13% in the median and were mostly too high, most of all in the magnets Fe and FeSn, at 1.7 and 2.6 times the measured."}, "notes": ["BoltzTraP2 interpolated the bands from 864 irreducible k-points. The sums over the Fermi surface are at 300 K, without spin–orbit coupling. The plasma frequency is Drude's, unscreened. All electrons are taken to have one mean free path λ, which isn't calculated. Correlations that make electrons heavier are left out."], "values": {"plasma_frequency_eV": 5.4, "rms_fermi_velocity_1e5_m_per_s": 8.6, "resistivity_times_mean_free_path_1e-16_ohm_m2": 15.0, "lowest_plasma_frequency_eV": 4.82, "highest_plasma_frequency_eV": 5.66, "resistivity_times_mean_free_path_along_best_axis_1e-16_ohm_m2": 13.6, "resistivity_times_mean_free_path_along_worst_axis_1e-16_ohm_m2": 19.0}, "structure": {"cell": {"a": 4.181, "c": 8.233}, "sites": [["Y", "1a", 0, 0, 0], ["Rh", "1b", 0, 0, 0.5], ["Ga", "2h", 0.5, 0.5, 0.1449], ["Ga", "4i", 0, 0.5, 0.3297]], "relaxed_in": "r²SCAN", "starting_structure": "a calculated one from the Alexandria database"}, "ground_state": {"method": "r²SCAN", "program": "dft", "energy_above_hull_meV_per_atom": 45, "magnetic_order": "none"}, "notes_on_the_results": {"notes": ["The plasma frequency is 5.66 eV in the ab plane and 4.82 along c, with a root mean square of 5.40. On their own k-mesh, these sums have 0.27 states per eV and atom at the Fermi level.", "The resistivity times λ is 13.6 × 10⁻¹⁶ Ω m² in the ab plane and 19.0 along c, with a harmonic mean of 15.0."]}, "run_times": {"this_property": ["r²SCAN single point with band energies, 2 runs (8 atoms, 294 k-points): 12 s (bands at 60 k-points) and 16 s (bands at 147 k-points) on 4 vCPUs (AMD EPYC).", "r²SCAN single point with band energies, 5 runs (8 atoms, 294 k-points): from 5 s (bands at 354 k-points) to 15 s (bands at 864 k-points) on 16 vCPUs (AMD EPYC), summing to 52 s.", "BoltzTraP2, band interpolation and Boltzmann transport, 4 runs (8 atoms, 3 bands): from 7 s (147 irreducible k-points) to 13 s (864 irreducible k-points) on 4 vCPUs (AMD EPYC), summing to 38 s.", "Together these used 18 vCPU-minutes."]}}